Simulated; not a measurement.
{"formula": "Gd2(C3H2O6)3·6H2O", "space_group": "R32", "property": "infrared spectrum", "method": {"name": "r²SCAN+rVV10, from the harmonic vibrations at Γ and the Born charges, with those charges from Berry phases, and with the electronic permittivity in HSE06", "program": "dft", "known_error": "In our tests of r²SCAN on 200 measured infrared and Raman lines of 41 crystals, half of the frequencies were within 1.6% and nine in ten within 7%, soft ones worst, but no intensity was compared with a measurement; none of those tests was on a magnet."}, "notes": ["In our tests HSE06's electronic permittivity was 5% below the measured one in MnO, and 7 to 25% below PBEsol+U's in four oxides.", "By symmetry, the optical modes are 26A1, seen in Raman spectra alone; 26A2, seen in infrared spectra alone; and 52E, seen in both Raman and infrared spectra.", "Only a few kinds of bond are examined in naming a mode's motion, so it may also stretch others.", "The lines are at their harmonic, transverse frequencies. Stability away from Γ wasn't calculated. Intensities are areas, averaged over directions and for a mole of the formula as it's written. A relative one has the largest as 100, and is null where symmetry forbids the line. Brackets give the direction of the field that is absorbed. Only the main shares of the kinetic energy are given.", "The remaining notes are on the crystal's structure and ground state.", "The gap in r²SCAN+rVV10 is typically 20 to 30% too narrow, by our tests.", "r²SCAN+rVV10 can choose the wrong magnetic order, or give one to a crystal that really has none."], "caution": "Some of these results are doubtful; see the notes after them.", "values": {"infrared_active_lines": 78, "strongest_line_cm-1": 2954, "its_intensity_km_per_mol": 8182, "total_intensity_km_per_mol": 63044, "highest_polar_longitudinal_frequency_cm-1": 3608, "lines": [{"frequency_cm-1": 52, "symmetry": "E (⊥ c)", "relative_intensity": 0, "raman_active": true, "kinetic_energy": "O 89%"}, {"frequency_cm-1": 68, "symmetry": "A2 (∥ c)", "relative_intensity": 0, "raman_active": false, "kinetic_energy": "O 83%"}, {"frequency_cm-1": 73, "symmetry": "E (⊥ c)", "relative_intensity": 0, "raman_active": true, "kinetic_energy": "O 86%", "motion": "shifts H₂O groups"}, {"frequency_cm-1": 88, "symmetry": "A1", "relative_intensity": null, "raman_active": true, "kinetic_energy": "O 48%, Gd 46%"}, {"frequency_cm-1": 95, "symmetry": "E (⊥ c)", "relative_intensity": 0, "raman_active": true, "kinetic_energy": "O 83%", "motion": "bends C₃H₂O₆ groups"}, {"frequency_cm-1": 97, "symmetry": "A1", "relative_intensity": null, "raman_active": true, "kinetic_energy": "O 87%"}, {"frequency_cm-1": 110, "symmetry": "E (⊥ c)", "relative_intensity": 0, "raman_active": true, "kinetic_energy": "O 61%, Gd 28%"}, {"frequency_cm-1": 111, "symmetry": "A2 (∥ c)", "relative_intensity": 0, "raman_active": false, "kinetic_energy": "O 84%"}, {"frequency_cm-1": 126, "symmetry": "E (⊥ c)", "relative_intensity": 0, "raman_active": true, "kinetic_energy": "O 56%, Gd 34%"}, {"frequency_cm-1": 134, "symmetry": "E (⊥ c)", "relative_intensity": 0, "raman_active": true, "kinetic_energy": "O 77%, Gd 17%", "motion": "shifts H₂O groups"}, {"frequency_cm-1": 141, "symmetry": "A1", "relative_intensity": null, "raman_active": true, "kinetic_energy": "O 51%, Gd 39%"}, {"frequency_cm-1": 149, "symmetry": "A2 (∥ c)", "relative_intensity": 1, "raman_active": false, "kinetic_energy": "O 60%, Gd 29%"}, {"frequency_cm-1": 162, "symmetry": "E (⊥ c)", "relative_intensity": 0, "raman_active": true, "kinetic_energy": "O 78%"}, {"frequency_cm-1": 166, "symmetry": "A2 (∥ c)", "relative_intensity": 0, "raman_active": false, "kinetic_energy": "O 88%", "motion": "shifts H₂O groups"}, {"frequency_cm-1": 166, "symmetry": "E (⊥ c)", "relative_intensity": 2, "raman_active": true, "kinetic_energy": "O 65%, Gd 23%"}, {"frequency_cm-1": 179, "symmetry": "E (⊥ c)", "relative_intensity": 0, "raman_active": true, "kinetic_energy": "O 89%", "motion": "bends C₃H₂O₆ groups"}, {"frequency_cm-1": 184, "symmetry": "A1", "relative_intensity": null, "raman_active": true, "kinetic_energy": "O 83%", "motion": "turns C₃H₂O₆ groups"}, {"frequency_cm-1": 190, "symmetry": "A1", "relative_intensity": null, "raman_active": true, "kinetic_energy": "O 84%", "motion": "shifts H₂O groups"}, {"frequency_cm-1": 201, "symmetry": "A2 (∥ c)", "relative_intensity": 0, "raman_active": false, "kinetic_energy": "O 92%", "motion": "shifts H₂O groups"}, {"frequency_cm-1": 203, "symmetry": "E (⊥ c)", "relative_intensity": 2, "raman_active": true, "kinetic_energy": "O 77%"}, {"frequency_cm-1": 217, "symmetry": "A1", "relative_intensity": null, "raman_active": true, "kinetic_energy": "O 89%", "motion": "bends C₃H₂O₆ groups"}, {"frequency_cm-1": 218, "symmetry": "E (⊥ c)", "relative_intensity": 1, "raman_active": true, "kinetic_energy": "O 78%, C 18%"}, {"frequency_cm-1": 220, "symmetry": "A2 (∥ c)", "relative_intensity": 2, "raman_active": false, "kinetic_energy": "O 67%, C 19%", "motion": "shifts C₃H₂O₆ groups"}, {"frequency_cm-1": 235, "symmetry": "E (⊥ c)", "relative_intensity": 0, "raman_active": true, "kinetic_energy": "O 81%"}, {"frequency_cm-1": 259, "symmetry": "A2 (∥ c)", "relative_intensity": 0, "raman_active": false, "kinetic_energy": "O 81%", "motion": "turns C₃H₂O₆ groups"}, {"frequency_cm-1": 263, "symmetry": "A1", "relative_intensity": null, "raman_active": true, "kinetic_energy": "O 92%", "motion": "shifts H₂O groups"}, {"frequency_cm-1": 263, "symmetry": "E (⊥ c)", "relative_intensity": 0, "raman_active": true, "kinetic_energy": "O 82%", "motion": "turns C₃H₂O₆ groups"}, {"frequency_cm-1": 279, "symmetry": "E (⊥ c)", "relative_intensity": 3, "raman_active": true, "kinetic_energy": "O 87%", "motion": "shifts H₂O groups"}, {"frequency_cm-1": 306, "symmetry": "E (⊥ c)", "relative_intensity": 5, "raman_active": true, "kinetic_energy": "O 89%"}, {"frequency_cm-1": 325, "symmetry": "A2 (∥ c)", "relative_intensity": 0, "raman_active": false, "kinetic_energy": "O 87%", "motion": "bends C₃H₂O₆ groups"}, {"frequency_cm-1": 327, "symmetry": "E (⊥ c)", "relative_intensity": 1, "raman_active": true, "kinetic_energy": "O 89%"}, {"frequency_cm-1": 368, "symmetry": "A1", "relative_intensity": null, "raman_active": true, "kinetic_energy": "O 90%", "motion": "bends C₃H₂O₆ groups"}, {"frequency_cm-1": 379, "symmetry": "E (⊥ c)", "relative_intensity": 0, "raman_active": true, "kinetic_energy": "O 80%"}, {"frequency_cm-1": 389, "symmetry": "E (⊥ c)", "relative_intensity": 0, "raman_active": true, "kinetic_energy": "O 83%", "motion": "shifts H₂O groups"}, {"frequency_cm-1": 394, "symmetry": "A2 (∥ c)", "relative_intensity": 0, "raman_active": false, "kinetic_energy": "O 81%", "motion": "shifts H₂O groups"}, {"frequency_cm-1": 422, "symmetry": "A1", "relative_intensity": null, "raman_active": true, "kinetic_energy": "O 79%", "motion": "stretches Gd–O"}, {"frequency_cm-1": 452, "symmetry": "E (⊥ c)", "relative_intensity": 0, "raman_active": true, "kinetic_energy": "O 55%, H 40%", "motion": "bends C₃H₂O₆ groups"}, {"frequency_cm-1": 455, "symmetry": "A2 (∥ c)", "relative_intensity": 1, "raman_active": false, "kinetic_energy": "O 60%, H 33%", "motion": "bends C₃H₂O₆ groups"}, {"frequency_cm-1": 470, "symmetry": "E (⊥ c)", "relative_intensity": 3, "raman_active": true, "kinetic_energy": "O 79%", "motion": "bends C₃H₂O₆ groups"}, {"frequency_cm-1": 471, "symmetry": "A1", "relative_intensity": null, "raman_active": true, "kinetic_energy": "O 88%", "motion": "bends C₃H₂O₆ groups"}, {"frequency_cm-1": 479, "symmetry": "E (⊥ c)", "relative_intensity": 11, "raman_active": true, "kinetic_energy": "O 54%, H 41%"}, {"frequency_cm-1": 507, "symmetry": "A2 (∥ c)", "relative_intensity": 2, "raman_active": false, "kinetic_energy": "H 55%, O 38%"}, {"frequency_cm-1": 509, "symmetry": "A1", "relative_intensity": null, "raman_active": true, "kinetic_energy": "O 85%", "motion": "bends C₃H₂O₆ groups"}, {"frequency_cm-1": 534, "symmetry": "E (⊥ c)", "relative_intensity": 5, "raman_active": true, "kinetic_energy": "O 84%", "motion": "bends C₃H₂O₆ groups"}, {"frequency_cm-1": 593, "symmetry": "A2 (∥ c)", "relative_intensity": 0, "raman_active": false, "kinetic_energy": "C 65%, O 31%", "motion": "bends C₃H₂O₆ groups"}, {"frequency_cm-1": 594, "symmetry": "E (⊥ c)", "relative_intensity": 0, "raman_active": true, "kinetic_energy": "C 56%, O 33%", "motion": "bends C₃H₂O₆ groups"}, {"frequency_cm-1": 631, "symmetry": "E (⊥ c)", "relative_intensity": 5, "raman_active": true, "kinetic_energy": "O 68%, C 22%", "motion": "bends C₃H₂O₆ groups"}, {"frequency_cm-1": 635, "symmetry": "A2 (∥ c)", "relative_intensity": 0, "raman_active": false, "kinetic_energy": "O 78%, C 18%", "motion": "bends C₃H₂O₆ groups"}, {"frequency_cm-1": 638, "symmetry": "E (⊥ c)", "relative_intensity": 2, "raman_active": true, "kinetic_energy": "O 76%, C 20%", "motion": "bends C₃H₂O₆ groups"}, {"frequency_cm-1": 643, "symmetry": "A1", "relative_intensity": null, "raman_active": true, "kinetic_energy": "O 67%, C 20%", "motion": "bends C₃H₂O₆ groups"}, {"frequency_cm-1": 648, "symmetry": "A1", "relative_intensity": null, "raman_active": true, "kinetic_energy": "H 91%", "motion": "turns H₂O groups"}, {"frequency_cm-1": 664, "symmetry": "A2 (∥ c)", "relative_intensity": 0, "raman_active": false, "kinetic_energy": "H 92%", "motion": "turns H₂O groups"}, {"frequency_cm-1": 679, "symmetry": "E (⊥ c)", "relative_intensity": 3, "raman_active": true, "kinetic_energy": "H 86%", "motion": "turns H₂O groups"}, {"frequency_cm-1": 693, "symmetry": "E (⊥ c)", "relative_intensity": 7, "raman_active": true, "kinetic_energy": "H 92%", "motion": "turns H₂O groups"}, {"frequency_cm-1": 709, "symmetry": "A2 (∥ c)", "relative_intensity": 10, "raman_active": false, "kinetic_energy": "H 80%", "motion": "turns H₂O groups"}, {"frequency_cm-1": 721, "symmetry": "A1", "relative_intensity": null, "raman_active": true, "kinetic_energy": "H 96%", "motion": "turns H₂O groups"}, {"frequency_cm-1": 736, "symmetry": "E (⊥ c)", "relative_intensity": 1, "raman_active": true, "kinetic_energy": "H 80%", "motion": "turns H₂O groups"}, {"frequency_cm-1": 761, "symmetry": "E (⊥ c)", "relative_intensity": 0, "raman_active": true, "kinetic_energy": "H 90%", "motion": "turns H₂O groups"}, {"frequency_cm-1": 769, "symmetry": "E (⊥ c)", "relative_intensity": 0, "raman_active": true, "kinetic_energy": "H 82%", "motion": "turns H₂O groups"}, {"frequency_cm-1": 786, "symmetry": "A1", "relative_intensity": null, "raman_active": true, "kinetic_energy": "H 81%", "motion": "turns H₂O groups"}, {"frequency_cm-1": 831, "symmetry": "E (⊥ c)", "relative_intensity": 3, "raman_active": true, "kinetic_energy": "H 46%, C 37%, O 17%", "motion": "bends C₃H₂O₆ groups"}, {"frequency_cm-1": 835, "symmetry": "E (⊥ c)", "relative_intensity": 1, "raman_active": true, "kinetic_energy": "H 51%, C 36%", "motion": "bends C₃H₂O₆ groups"}, {"frequency_cm-1": 836, "symmetry": "A1", "relative_intensity": null, "raman_active": true, "kinetic_energy": "C 69%, O 27%", "motion": "bends C₃H₂O₆ groups"}, {"frequency_cm-1": 840, "symmetry": "A2 (∥ c)", "relative_intensity": 0, "raman_active": false, "kinetic_energy": "O 48%, C 35%, H 16%", "motion": "bends C₃H₂O₆ groups"}, {"frequency_cm-1": 852, "symmetry": "E (⊥ c)", "relative_intensity": 0, "raman_active": true, "kinetic_energy": "O 44%, C 29%, H 26%", "motion": "bends C₃H₂O₆ groups"}, {"frequency_cm-1": 869, "symmetry": "E (⊥ c)", "relative_intensity": 5, "raman_active": true, "kinetic_energy": "H 70%, O 22%", "motion": "bends C₃H₂O₆ groups"}, {"frequency_cm-1": 888, "symmetry": "E (⊥ c)", "relative_intensity": 7, "raman_active": true, "kinetic_energy": "O 48%, H 37%, C 15%"}, {"frequency_cm-1": 893, "symmetry": "A1", "relative_intensity": null, "raman_active": true, "kinetic_energy": "O 57%, H 23%, C 20%"}, {"frequency_cm-1": 896, "symmetry": "A2 (∥ c)", "relative_intensity": 0, "raman_active": false, "kinetic_energy": "H 95%", "motion": "bends C₃H₂O₆ groups"}, {"frequency_cm-1": 926, "symmetry": "A1", "relative_intensity": null, "raman_active": true, "kinetic_energy": "H 85%", "motion": "bends C₃H₂O₆ groups"}, {"frequency_cm-1": 1003, "symmetry": "E (⊥ c)", "relative_intensity": 2, "raman_active": true, "kinetic_energy": "C 75%, O 16%", "motion": "stretches C–C antisymmetrically"}, {"frequency_cm-1": 1004, "symmetry": "A2 (∥ c)", "relative_intensity": 0, "raman_active": false, "kinetic_energy": "C 73%, O 18%", "motion": "stretches C–C antisymmetrically"}, {"frequency_cm-1": 1124, "symmetry": "E (⊥ c)", "relative_intensity": 32, "raman_active": true, "kinetic_energy": "C 65%, O 33%", "motion": "stretches C–O"}, {"frequency_cm-1": 1127, "symmetry": "A1", "relative_intensity": null, "raman_active": true, "kinetic_energy": "C 60%, O 36%", "motion": "stretches C–O symmetrically"}, {"frequency_cm-1": 1146, "symmetry": "E (⊥ c)", "relative_intensity": 5, "raman_active": true, "kinetic_energy": "C 73%, O 26%", "motion": "stretches C–O"}, {"frequency_cm-1": 1163, "symmetry": "A2 (∥ c)", "relative_intensity": 2, "raman_active": false, "kinetic_energy": "C 77%, O 22%", "motion": "stretches C–O antisymmetrically"}, {"frequency_cm-1": 1345, "symmetry": "A2 (∥ c)", "relative_intensity": 13, "raman_active": false, "kinetic_energy": "O 47%, C 42%", "motion": "stretches C–O symmetrically"}, {"frequency_cm-1": 1352, "symmetry": "E (⊥ c)", "relative_intensity": 0, "raman_active": true, "kinetic_energy": "O 49%, C 48%", "motion": "stretches C–O symmetrically"}, {"frequency_cm-1": 1406, "symmetry": "A1", "relative_intensity": null, "raman_active": true, "kinetic_energy": "H 68%, O 17%, C 15%", "motion": "bends C₃H₂O₆ groups"}, {"frequency_cm-1": 1413, "symmetry": "A2 (∥ c)", "relative_intensity": 5, "raman_active": false, "kinetic_energy": "H 72%, C 18%", "motion": "bends C₃H₂O₆ groups"}, {"frequency_cm-1": 1414, "symmetry": "E (⊥ c)", "relative_intensity": 37, "raman_active": true, "kinetic_energy": "H 75%", "motion": "bends C₃H₂O₆ groups"}, {"frequency_cm-1": 1440, "symmetry": "E (⊥ c)", "relative_intensity": 0, "raman_active": true, "kinetic_energy": "H 84%", "motion": "bends C₃H₂O₆ groups"}, {"frequency_cm-1": 1458, "symmetry": "E (⊥ c)", "relative_intensity": 15, "raman_active": true, "kinetic_energy": "C 58%, O 35%", "motion": "stretches C–O symmetrically"}, {"frequency_cm-1": 1461, "symmetry": "A1", "relative_intensity": null, "raman_active": true, "kinetic_energy": "C 54%, O 31%, H 16%", "motion": "stretches C–O symmetrically"}, {"frequency_cm-1": 1623, "symmetry": "E (⊥ c)", "relative_intensity": 17, "raman_active": true, "kinetic_energy": "C 67%, O 25%", "motion": "stretches C–O antisymmetrically"}, {"frequency_cm-1": 1624, "symmetry": "A1", "relative_intensity": null, "raman_active": true, "kinetic_energy": "C 58%, O 23%, H 19%", "motion": "stretches C–O antisymmetrically"}, {"frequency_cm-1": 1630, "symmetry": "E (⊥ c)", "relative_intensity": 21, "raman_active": true, "kinetic_energy": "H 44%, C 39%, O 17%"}, {"frequency_cm-1": 1654, "symmetry": "A2 (∥ c)", "relative_intensity": 3, "raman_active": false, "kinetic_energy": "C 63%, O 26%", "motion": "stretches C–O antisymmetrically"}, {"frequency_cm-1": 1668, "symmetry": "E (⊥ c)", "relative_intensity": 1, "raman_active": true, "kinetic_energy": "H 89%", "motion": "bends H₂O groups"}, {"frequency_cm-1": 1669, "symmetry": "A2 (∥ c)", "relative_intensity": 9, "raman_active": false, "kinetic_energy": "H 85%", "motion": "bends H₂O groups"}, {"frequency_cm-1": 1678, "symmetry": "E (⊥ c)", "relative_intensity": 43, "raman_active": true, "kinetic_energy": "H 52%, C 32%, O 16%"}, {"frequency_cm-1": 1702, "symmetry": "A1", "relative_intensity": null, "raman_active": true, "kinetic_energy": "H 78%", "motion": "bends H₂O groups"}, {"frequency_cm-1": 2901, "symmetry": "E (⊥ c)", "relative_intensity": 85, "raman_active": true, "kinetic_energy": "H 93%", "motion": "stretches O–H"}, {"frequency_cm-1": 2914, "symmetry": "A2 (∥ c)", "relative_intensity": 68, "raman_active": false, "kinetic_energy": "H 92%", "motion": "stretches O–H"}, {"frequency_cm-1": 2919, "symmetry": "A1", "relative_intensity": null, "raman_active": true, "kinetic_energy": "H 93%", "motion": "stretches O–H"}, {"frequency_cm-1": 2954, "symmetry": "E (⊥ c)", "relative_intensity": 100, "raman_active": true, "kinetic_energy": "H 93%", "motion": "stretches O–H"}, {"frequency_cm-1": 3286, "symmetry": "E (⊥ c)", "relative_intensity": 14, "raman_active": true, "kinetic_energy": "H 94%", "motion": "stretches O–H"}, {"frequency_cm-1": 3305, "symmetry": "A2 (∥ c)", "relative_intensity": 52, "raman_active": false, "kinetic_energy": "H 94%", "motion": "stretches O–H"}, {"frequency_cm-1": 3309, "symmetry": "E (⊥ c)", "relative_intensity": 72, "raman_active": true, "kinetic_energy": "H 94%", "motion": "stretches O–H"}, {"frequency_cm-1": 3313, "symmetry": "A1", "relative_intensity": null, "raman_active": true, "kinetic_energy": "H 94%", "motion": "stretches O–H"}, {"frequency_cm-1": 3587, "symmetry": "A1", "relative_intensity": null, "raman_active": true, "kinetic_energy": "H 94%", "motion": "stretches O–H"}, {"frequency_cm-1": 3589, "symmetry": "E (⊥ c)", "relative_intensity": 3, "raman_active": true, "kinetic_energy": "H 94%", "motion": "stretches O–H"}, {"frequency_cm-1": 3590, "symmetry": "E (⊥ c)", "relative_intensity": 64, "raman_active": true, "kinetic_energy": "H 94%", "motion": "stretches O–H"}, {"frequency_cm-1": 3594, "symmetry": "A2 (∥ c)", "relative_intensity": 16, "raman_active": false, "kinetic_energy": "H 94%", "motion": "stretches O–H"}]}, "structure": {"cell": {"a": 9.603, "c": 20.414}, "sites": [["Gd", "6c", 0, 0, 0.2322], ["H", "18f", 0.0282, 0.835, 0.6447], ["H", "18f", 0.0707, 0.5646, 0.7907], ["H", "18f", 0.0868, 0.8424, 0.8704], ["C", "9d", 0.4648, 0, 0], ["C", "18f", 0.0221, 0.3785, 0.0604], ["O", "18f", 0.0133, 0.8317, 0.151], ["O", "18f", 0.0377, 0.2702, 0.7613], ["O", "18f", 0.058, 0.4903, 0.2641], ["O", "18f", 0.0541, 0.856, 0.3193]], "relaxed_in": "r²SCAN+rVV10", "starting_structure": "a measured one from the Crystallography Open Database"}, "ground_state": {"method": "r²SCAN+rVV10", "program": "dft", "energy_above_hull_meV_per_atom": 65, "magnetic_order": "ferromagnetic", "kind_of_order_is_decided_in_this_method": false}, "notes_on_the_results": {"notes": ["The second strongest line, at 2901 cm⁻¹, is 85% as strong as the strongest, so a small error could make them change places.", "The Born charges, as means over directions and each element's atoms, are 3.85 for Gd, 0.70 for H, 1.40 for C and −1.37 for O. A line's dipole needn't follow from the mean Born charges, since their principal values run from 0.21 to 1.89 for H, from −0.20 to 3.00 for C and from −2.67 to −0.37 for O.", "A proton lies in a short hydrogen bond, which harmonic vibrations describe poorly.", "The remaining notes are on the crystal's structure and ground state.", "The magnetic order is undecided, since the lowest states are too close to rank with confidence.", "The gap depends on the order: in r²SCAN+rVV10 and on the same k-points, another state, with opposed spins and no net moment, has a gap that is 0.06 eV wider."]}, "run_times": {"this_property": ["r²SCAN+rVV10 finite-difference Γ-point phonons with their ground state (53 atoms, 3×3×3 k-mesh, spin-polarised): 52 min on 16 vCPUs (Intel Xeon).", "r²SCAN+rVV10 single point with Berry-phase polarisation, 54 runs (53 atoms, 3×3×3 k-mesh, spin-polarised): 23 s to 1.7 min each on 16 vCPUs, summing to 44 min.", "HSE06 single point (53 atoms, 9 k-points, spin-polarised): 83 s on 16 vCPUs (Intel Xeon).", "HSE06 DFPT permittivity and Born charges with their ground state (53 atoms, 9 k-points, further k-points of its own for the field's response, spin-polarised): 6.3 min on 32 vCPUs (Intel Xeon).", "Together these used 29 vCPU-hours."]}}